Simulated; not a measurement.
{"formula": "LaMgPd4Zn2", "space_group": "R-3m", "property": "plasma frequency and Fermi velocity", "method": {"name": "r²SCAN", "program": "The DFT code and BoltzTraP2 26.3.1", "known_error": "In our tests on 28 metals, its plasma frequencies missed the measured ones by 13% in the median and were mostly too high, most of all in the magnets Fe and FeSn, at 1.7 and 2.6 times the measured."}, "notes": ["BoltzTraP2 interpolated the bands from 1008 irreducible k-points. The sums over the Fermi surface are at 300 K, without spin–orbit coupling. The plasma frequency is Drude's, unscreened. All electrons are taken to have one mean free path λ, which isn't calculated. Correlations that make electrons heavier are left out."], "structure": {"cell": {"a": 4.327, "c": 26.119}, "sites": [["La", "3a", 0, 0, 0], ["Mg", "3b", 0, 0, 0.5], ["Pd", "6c", 0, 0, 0.129], ["Pd", "6c", 0, 0, 0.4015], ["Zn", "6c", 0, 0, 0.2357]], "relaxed_in": "r²SCAN", "starting_structure": "a calculated one from the Alexandria database"}, "values": {"plasma_frequency_eV": 4.71, "rms_fermi_velocity_1e5_m_per_s": 5.62, "resistivity_times_mean_free_path_1e-16_ohm_m2": 13.7, "lowest_plasma_frequency_eV": 4.38, "highest_plasma_frequency_eV": 4.87, "resistivity_times_mean_free_path_along_best_axis_1e-16_ohm_m2": 12.9, "resistivity_times_mean_free_path_along_worst_axis_1e-16_ohm_m2": 15.8}, "ground_state": {"method": "r²SCAN", "program": "dft", "energy_above_hull_meV_per_atom": 63, "magnetic_order": "none"}, "notes_on_the_results": {"notes": ["The plasma frequency is 4.87 eV in the ab plane and 4.38 along c, with a root mean square of 4.71. On their own k-mesh, these sums have 0.47 states per eV and atom at the Fermi level.", "The resistivity times λ is 12.9 × 10⁻¹⁶ Ω m² in the ab plane and 15.8 along c, with a harmonic mean of 13.7."]}, "run_times": {"this_property": ["r²SCAN single point with band energies, 2 runs (8 atoms, 392 k-points): 13 s (bands at 66 k-points) and 20 s (bands at 144 k-points) on 4 vCPUs (AMD EPYC).", "r²SCAN single point with band energies, 5 runs (8 atoms, 392 k-points): from 12 s (bands at 438 k-points) to 19 s (bands at 1,008 k-points) on 16 vCPUs (AMD EPYC), summing to 77 s.", "BoltzTraP2, band interpolation and Boltzmann transport, 4 runs (8 atoms, 4 bands): from 7 s (66 irreducible k-points) to 11 s (1,008 irreducible k-points) on 4 vCPUs (AMD EPYC), summing to 33 s.", "Together these used 25 vCPU-minutes."]}}